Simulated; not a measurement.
{"formula": "Zr3Ag5", "space_group": "P4/mmm", "property": "relaxed structure and formation energy", "method": {"name": "r²SCAN", "program": "dft", "known_error": "On alloys and other crystals with few anions or none in our tests, it missed measured formation enthalpies by 0.05 eV per atom and volumes by 1.5% on average. Its competing phases and elements may have used any of our builds. Put on one zero, their energies agreed within 0.13 meV per atom in nine of ten, but about one magnetic run in fifty ended in another state."}, "notes": ["The hull is built from a list of measured and predicted phases of these elements, in the same method. Most of those were relaxed by a learned potential and then loosely by DFT, which in a few left the potential's cell as it was.", "In our tests the cohesive energies of 22 transition metals missed by 0.4 eV per atom on average, and a compound carries its elements' errors in proportion.", "The states at the Fermi level are averaged over about 0.1 eV.", "A label such as Zr1 counts that element's sites, in the structure's order.", "The formation energy is relative to ω-Zr (lower in r²SCAN than its usual form) and fcc Ag.", "Our list of phases has no other structure of this formula, so none was compared."], "structure": {"cell": {"a": 3.354, "c": 13.853}, "sites": [["Zr", "1a", 0, 0, 0], ["Zr", "2h", 0.5, 0.5, 0.1464], ["Ag", "1b", 0, 0, 0.5], ["Ag", "2g", 0, 0, 0.2755], ["Ag", "2h", 0.5, 0.5, 0.3882]], "relaxed_in": "r²SCAN", "before_relaxation": {"source": "a calculated one from the Alexandria database", "space_group": "P4/mmm", "cell": {"a": 3.367, "c": 14.015}, "sites": [["Zr", "1a", 0, 0, 0], ["Zr", "2h", 0.5, 0.5, 0.143], ["Ag", "1b", 0, 0, 0.5], ["Ag", "2g", 0, 0, 0.2712], ["Ag", "2h", 0.5, 0.5, 0.3859]]}}, "values": {"formation_energy_eV_per_atom": -0.021, "energy_above_hull_meV_per_atom": 72, "cohesive_energy_eV_per_atom": 3.95, "band_gap_eV": 0.0, "states_at_fermi_level_per_eV_per_atom": 0.49, "unenhanced_sommerfeld_coefficient_mJ_per_K2_per_mol_of_atoms": 1.14, "density_g_per_cm3": 8.66, "volume_Å3_per_atom": 19.48, "magnetic_order": "none", "dimensions_of_bonding": 3, "is_polar": false, "nearest_neighbours_Å": {"Ag–Ag": 2.83, "Zr–Ag": 2.97, "Zr–Zr": 3.12}, "neighbours": {"Zr1": "12 Zr (8 at 3.12 and 4 at 3.35 Å)", "Zr2": "5 Ag (4 at 2.97 and 1 at 3.35 Å) and 8 Zr (4 at 3.12 and 4 at 3.35 Å)", "Ag1": "10 Ag (8 at 2.83 and 2 at 3.11 Å)", "Ag2": "9 Ag (4 at 2.84, 1 at 3.11 and 4 at 3.35 Å) and 4 Zr at 2.97 Å", "Ag3": "13 Ag at 2.83 to 3.35 Å and 1 Zr at 3.35 Å"}, "lowest_mixture_of_other_formulas": [{"formula": "ZrAg", "space_group": "P4/nmm", "share_of_atoms": 0.75, "formation_energy_eV_per_atom": -0.123, "structure_is_from": "the Materials Project"}, {"formula": "Ag", "share_of_atoms": 0.25}], "energy_above_that_mixture_meV_per_atom": 72}, "notes_on_the_results": {"notes": ["DFT reaches this structure both by itself and after a learned potential has taken the relaxation's first steps. No distortion of lower symmetry was looked for, except any that an order of spins or orbitals brings, so the crystal may be unstable against one.", "No lower state came from starting with parallel or opposed spins."]}, "run_times": {"relaxation_and_ground_state": ["The learned potential PET-MAD, first guess at the structure, which DFT may not use (8 atoms): 12 s on 4 vCPUs (AMD EPYC).", "r²SCAN single point, 11 runs: from 9 s (8 atoms, 256 k-points, light settings) to 41 s (16 atoms, 128 k-points, spin-polarised, light settings) on 4 vCPUs (AMD EPYC), summing to 3.3 min.", "r²SCAN single point (16 atoms, 128 k-points, spin-polarised, light settings): 15 s on 16 vCPUs (AMD EPYC).", "r²SCAN relaxation, 3 runs (8 atoms): from 8 s (98 k-points, 4 steps) to 22 s (256 k-points, 6 steps) on 4 vCPUs, summing to 41 s.", "r²SCAN single point with band energies (8 atoms, 288 k-points, bands at 162 k-points): 11 s on 16 vCPUs (AMD EPYC).", "Together these used 24 vCPU-minutes."]}}